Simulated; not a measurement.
{"formula": "Y6RhBi2", "space_group": "P-62m", "property": "electric field gradients and quadrupole couplings", "method": {"name": "r²SCAN+rVV10", "program": "dft", "known_error": "In our tests on 74 crystals, none a known magnet or with a U, 83 quadrupole couplings lay typically 10% from the measured ones, but small ones can be far off, and in four salts with nearly degenerate d orbitals Fe's Mössbauer splittings were mostly 1.6 to 3 times too large."}, "notes": ["The gradients are for atoms at rest. Vzz is the tensor's principal value of largest size. A coupling is the size of eQVzz/h, for the isotope's tabulated quadrupole moment Q (Stone, IAEA, INDC(NDS)-0833, 2021, and for Bi arXiv:2503.19488). A site's number counts its element's sites in the structure's order. The gradients are calculated with harder PAW data than usual, which can change the gradients at elements other than Bi by about a tenth.", "Spin–orbit coupling is left out, which can move the gradients at and beside Bi. In our tests it moved some heavy elements' by next to nothing, and Bi's in Bi₂Se₃ by over half.", "The gradients are those of the magnetic state, whose order, uneven filling of the orbitals or slight distortion can give a site a gradient or an asymmetry that the structure's symmetry forbids. Where it makes a site's atoms differ, the largest is given. An NQR line leaves out the hyperfine field of that order, which would split it.", "The remaining notes are on the crystal's structure and ground state.", "r²SCAN+rVV10 can give a metal moments that are too large, or that the real one lacks, and can choose the wrong order."], "caution": "Some of these results are doubtful; see the notes after them.", "values": {"sites": {"Y1": {"Vzz_1e21_V_per_m2": -2.45, "asymmetry": 0.89}, "Y2": {"Vzz_1e21_V_per_m2": -3.98, "asymmetry": 0.65}, "Rh": {"Vzz_1e21_V_per_m2": 11.4, "asymmetry": 0.0}, "Bi": {"Vzz_1e21_V_per_m2": -6.72, "asymmetry": 0.0, "Vzz_axis": "along c", "isotope": "209Bi", "quadrupole_coupling_size_MHz": 68.6, "highest_NQR_line_MHz": 11.4}}}, "structure": {"cell": {"a": 8.374, "c": 4.142}, "sites": [["Y", "3f", 0.3993, 0, 0], ["Y", "3g", 0.7617, 0, 0.5], ["Rh", "1a", 0, 0, 0], ["Bi", "2d", "1/3", "2/3", 0.5]], "relaxed_in": "r²SCAN+rVV10", "starting_structure": "a calculated one, made by putting other elements into a structure from the Materials Project or the Crystallography Open Database and relaxing it with the learned potential PET-OMat"}, "ground_state": {"method": "r²SCAN+rVV10", "program": "dft", "energy_above_hull_meV_per_atom": 6, "magnetic_order": "ferromagnetic"}, "notes_on_the_results": {"notes": ["By Löwdin's projections, Bi's p orbital along the axis of Vzz holds 1.31 electrons, and the two across it 1.30 each on average. These counts move charge from anions to cations, so they compare only between sites with like neighbours, and to about 0.03 electron. In our tests an imbalance of under 0.2 electron followed the gradient poorly.", "At Y1, Y2 and Rh, a coarser mesh of k-points may change the gradient by up to a quarter, or by 0.04 × 10²¹ V/m² where it is small.", "Where the asymmetry is near 1, Vzz's sign and axis say little."]}, "run_times": {"this_property": ["r²SCAN+rVV10 single point with electric field gradients, 2 runs (9 atoms, spin-polarised, 800 eV cutoff): 3.1 min (960 k-points) and 5.3 min (2,000 k-points) on 16 vCPUs (AMD EPYC).", "r²SCAN+rVV10 single point (9 atoms, 432 k-points, spin-polarised): 51 s on 16 vCPUs (AMD EPYC).", "Together these used 2.5 vCPU-hours."]}}